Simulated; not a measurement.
{"title": "ClF₃ breaking its Cl–F bond, on a free monolayer of h-BN", "sort": "an etchant's dissociation", "process": "chemical etching, by neutral molecules or atoms in a vacuum, with no ions, light or solvent", "equation": "the surface + ClF₃(g) → ClF₂ (near the surface, with no covalent bond to it) + F (on 1 B), where the ClF₂ is held as an anion, with a Bader charge of -0.4", "notation": "A star marks an atom that is bound to the rest of the solid, a dot a dangling bond, and (g) one molecule or atom in the gas.", "surface": "a free monolayer of h-BN.", "molecules": ["ClF₃, chlorine trifluoride"], "series": [{"series": "A molecule breaks one of its bonds on a bare surface (the surface: a free monolayer of h-BN)", "what_changes": "the etchant", "here": "ClF₃"}, {"series": "A molecule breaks one of its bonds on a bare surface (the etchant: ClF₃)", "what_changes": "the surface and its site", "here": "a free monolayer of h-BN"}], "method": {"slab": "The sheet has the bulk crystal's lattice, and one atom is held so that it can't drift. For this record DFT relaxed all but the 1 held atoms of the slab's 50 (B₂₅N₂₅), in a periodic cell of 12.50 by 12.50 Å at 120° (1.35 nm²) that is 17.5 Å high. The cell's sides and the held atoms' places were set beforehand, with our DFT code, another plane-wave PAW code.", "dft": "Plane-wave PAW DFT in VASP 6.6.1, with a cutoff of 500 eV, the Γ point alone, Gaussian smearing of 0.01 eV and a dipole correction. Each gas is one molecule in a box, at the same cutoff. The PAW datasets are VASP's B_GW, Cl_h, F_GW_new and N_GW_new, whose projectors are applied in real space on slabs. Structures were converged on r²SCAN+rVV10's own forces, to 0.03 eV/Å unless a doubt says otherwise, by our optimiser, in which a learned potential only chooses the next point. Each energy is then a single point from a fresh start, with its total moment held at a whole number. Where a closed shell on a slab had orbitals that polarise easily, or a narrow gap, a start with opposed moments was tried too, and a triplet if that won, if the gap was narrow or, in r²SCAN+rVV10, if one atom had filled and empty levels close together. A molecule with a small gap was tried at other total moments. Other methods began from r²SCAN+rVV10's moments, and on a slab kept an open shell's total. The lowest state is given, and that search can miss a lower one. The values in HSE06-D3(BJ), rev-vdW-DF2 and RPBE are such single points on r²SCAN+rVV10's structures, and not those methods' own minima or saddles. RPBE has no dispersion term, so can put a state that dispersion binds, as it does a large adsorbed molecule, far too high. Short launches in RPBE start each run, seed its spins, and print the charges of r²SCAN+rVV10's orbitals, which they then hold still. Their energies and forces, of which VASP can warn, aren't used. HSE06's exact exchange is on VASP's coarser grid (PRECFOCK = Fast), which by an estimate puts about 1% of such cases off by 0.02 to 0.05 eV, or over 10% of a small value.", "search": "Paths were searched with the potential PET-MAD (PET-MAD-S 1.6, learned from r²SCAN without spin), with D3(BJ) added. From 8 choices of reacting atoms it relaxed 109 poses with the bonds half made, tried to climb from 15 of them to saddles, and drove the bonds from 10 other starts, and found 10 paths, repeats included. 3 of the lowest paths were then tried in DFT. The record gives one that runs downhill from the gas if there is one, and otherwise the lowest, preferring those without side reactions. Each saddle has a negative curvature in DFT, and was followed down on both sides. A lower path, or another reaction altogether, may exist. Any barrier between the gas and the path's start wasn't searched for in DFT. Beside those counts, a second search from 32 new starts, with another learned potential, offered DFT two further paths. The path that is given came from it. The lowest product was sought from poses of the whole gas, and then by 167 relaxations in another learned potential, with the fragments set down at random sites or as in like cases' products. DFT relaxed 4 of the forms that those searches gave. The times that are listed leave out those searches' runs on the potentials.", "zero_point_terms": "They are harmonic, from the vibrations of 12 atoms at and around the reacting bonds, with all the others held. DFT's are from central differences of 0.03 Å, which soften the turning of an X–H, so that a free H₂'s or HF's reads up to about 200i cm⁻¹. "}, "known_errors": ["This sort of step hasn't been checked against measurements. Where 17 saddles from the same search were set against experiments, mostly for small molecules on silicon and metals, r²SCAN+rVV10's energy from the gas was off by 0.38 eV on average (70% of their mean size), and too low in 16. These checks, and any counts of repeated searches, are from calculations in our DFT code, another code. The quickest 26 of 28 steps that were searched afresh in both codes had the same sort of outcome, though in one a search found only a part of the path. Their r²SCAN+rVV10 barriers and other energies differed by a mean 0.018 eV (under 2%), and by at most 0.05 eV but for two reaction energies (0.13 and 0.28 eV), whose searches probably found different products. The other 2 weren't compared.", "In a random 44 steps with a whole barrier, a harder search from another seed moved that by a mean 0.04 eV (3%), and lowered no highest saddle by over 0.05 eV, but in two it found only a barrier 0.3 or 0.5 eV (5 or 48%) higher. Of eight with a partial or stray path, it lowered one by 1.05 eV (75% of those barriers' mean). Of 11 with no barrier, it gave a saddle in one. ", "Energies are electronic ones, extrapolated to no smearing, with no zero-point, thermal or entropy terms and no spin–orbit coupling. They hold for this slab and coverage, and the slab's size wasn't varied for this case.", "The usual search tries only some starts, at nearby pairs of sites, so for a dissociation it can miss a much easier route, such as an attack from another side or by a farther atom."], "doubts": ["Some of these results are doubtful; see the notes after them."], "reacting_bonds": {"mechanism_searched": "One Cl–F bond parts. The halves were drawn towards open atoms of the surface, but are free to end anywhere, or to part further.", "site_and_mechanism": "with F drawn to B and Cl to N", "bonds_to_break": ["F53–Cl51"], "pairs_that_the_search_drew_together": ["B2–F53", "N33–Cl51"]}, "outcome": "One saddle was found on the path. The product's fragments have taken electrons from the slab's valence band, which all but closes its gap. Semilocal DFT tends to spread such holes out, and so probably puts this product too low.", "values": [{"quantity": "barrier", "definition": "The energy of the saddle less that of the adsorbed complex. The path itself starts 0.14 eV above the latter, and no barrier between those two was calculated.", "eV": {"r²SCAN+rVV10": 0.74, "HSE06-D3(BJ)": 1.17, "rev-vdW-DF2": 0.56, "RPBE": 0.63}, "agreement": "The slab's 3 methods with dispersion span 0.61 eV, or 82% of r²SCAN+rVV10's value.", "zero_point_term_to_add_eV": {"r²SCAN+rVV10": -0.06}}, {"quantity": "saddle's energy from the gas", "definition": "The energy of the saddle less that of the reactants apart. It's negative where the saddle lies below the gas's level.", "eV": {"r²SCAN+rVV10": 0.32, "HSE06-D3(BJ)": 0.94, "rev-vdW-DF2": 0.12, "RPBE": 0.71}, "agreement": "The slab's 3 methods with dispersion agree on the sign, and span 0.82 eV, or 256% of r²SCAN+rVV10's value. RPBE, without dispersion, has the same sign as r²SCAN+rVV10.", "zero_point_term_to_add_eV": {"r²SCAN+rVV10": -0.05}}, {"quantity": "reverse barrier", "definition": "The energy of the saddle less that of the path's end.", "eV": {"r²SCAN+rVV10": 0.42, "HSE06-D3(BJ)": 0.28, "rev-vdW-DF2": 0.37, "RPBE": 0.34}, "agreement": "The slab's 3 methods with dispersion span 0.14 eV, or 33% of r²SCAN+rVV10's value.", "zero_point_term_to_add_eV": {"r²SCAN+rVV10": 0.02}}, {"quantity": "largest rise", "definition": "Each method's own largest rise from one state to a later one, between the reactants and the products, among the states that it calculated. In r²SCAN+rVV10 it's from the adsorbed complex to the saddle.", "eV": {"r²SCAN+rVV10": 0.74, "HSE06-D3(BJ)": 1.17, "rev-vdW-DF2": 0.56, "RPBE": 0.71}, "agreement": "The slab's 3 methods with dispersion span 0.61 eV, or 82% of r²SCAN+rVV10's value.", "zero_point_term_to_add_eV": {"r²SCAN+rVV10": -0.06}}, {"quantity": "adsorption energy", "definition": "The energy of the adsorbed complex less that of the reactants apart. It's negative where the gas binds, before it reacts. Only places near the reacting sites were searched.", "eV": {"r²SCAN+rVV10": -0.42, "HSE06-D3(BJ)": -0.22, "rev-vdW-DF2": -0.44, "RPBE": 0.08}, "agreement": "The slab's 3 methods with dispersion agree on the sign, and span 0.22 eV, or 52% of r²SCAN+rVV10's value. RPBE, without dispersion, has the opposite sign to r²SCAN+rVV10.", "zero_point_term_to_add_eV": {"r²SCAN+rVV10": 0.01}}, {"quantity": "reaction energy", "definition": "The energy of the path's end less that of the reactants apart. It's negative where the step releases energy. The product is the minimum in which this path ends, and may not be the lowest.", "eV": {"r²SCAN+rVV10": -0.1, "HSE06-D3(BJ)": 0.67, "rev-vdW-DF2": -0.25, "RPBE": 0.37}, "agreement": "The slab's 3 methods with dispersion disagree on the sign, and span 0.92 eV. RPBE, without dispersion, has the opposite sign to r²SCAN+rVV10.", "zero_point_term_to_add_eV": {"r²SCAN+rVV10": -0.07}}], "rate_constants": {"about": "log₁₀ of rates in s⁻¹ over one saddle at one site, by harmonic transition-state theory. Each takes its method's energies, and r²SCAN+rVV10's quantum vibrations of the atoms that the zero-point terms cover, with those under 50 cm⁻¹ raised to that. The spread is that of the methods with dispersion. It isn't the whole error, since tunnelling, other paths, anharmonic motion and the other atoms' entropy are left out. None is given where a barrier is too low for the theory, or from a molecule that the method binds by under 3kT. They haven't been checked against measurements, and aren't rates of growth or etching.", "tables": [{"of": "From the gas over the saddle. It's for a free site and an ideal gas at 1 Torr, and holds while adsorbed molecules mostly desorb again. None is given where they would mostly fill the site.", "rates": [{"celsius": 25, "log10_per_second": {"r²SCAN+rVV10": -3.7, "HSE06-D3(BJ)": -14.2, "rev-vdW-DF2": -0.3, "RPBE": -10.2}, "spread_in_decades": 13.9}, {"celsius": 250, "log10_per_second": {"r²SCAN+rVV10": -1.2, "HSE06-D3(BJ)": -7.1, "rev-vdW-DF2": 0.8, "RPBE": -4.9}, "spread_in_decades": 7.9}, {"celsius": 600, "log10_per_second": {"r²SCAN+rVV10": 0.4, "HSE06-D3(BJ)": -3.2, "rev-vdW-DF2": 1.6, "RPBE": -1.8}, "spread_in_decades": 4.8}]}, {"of": "From the adsorbed complex over the saddle. The molecule can desorb instead, so this doesn't rank gases by how readily they react.", "rates": [{"celsius": 25, "log10_per_second": {"r²SCAN+rVV10": 1.0, "HSE06-D3(BJ)": -6.2, "rev-vdW-DF2": 4.2, "RPBE": null}, "spread_in_decades": 10.4}, {"celsius": 250, "log10_per_second": {"r²SCAN+rVV10": 6.2, "HSE06-D3(BJ)": 2.1, "rev-vdW-DF2": 8.0, "RPBE": null}, "spread_in_decades": 5.9}, {"celsius": 600, "log10_per_second": {"r²SCAN+rVV10": 8.9, "HSE06-D3(BJ)": null, "rev-vdW-DF2": 10.0, "RPBE": null}}]}, {"of": "Backwards from the path's end over the saddle.", "rates": [{"celsius": 25, "log10_per_second": {"r²SCAN+rVV10": 5.0, "HSE06-D3(BJ)": 7.4, "rev-vdW-DF2": 5.8, "RPBE": 6.4}, "spread_in_decades": 2.4}, {"celsius": 250, "log10_per_second": {"r²SCAN+rVV10": 8.3, "HSE06-D3(BJ)": 9.7, "rev-vdW-DF2": 8.7, "RPBE": 9.1}, "spread_in_decades": 1.4}, {"celsius": 600, "log10_per_second": {"r²SCAN+rVV10": 10.0, "HSE06-D3(BJ)": 10.9, "rev-vdW-DF2": 10.3, "RPBE": 10.5}, "spread_in_decades": 0.9}]}]}, "notes": ["A separate search over sites and conformers found no product of this equation alone that lies more than 0.05 eV below this path's.", "In rev-vdW-DF2 the atoms' moments differ much from r²SCAN+rVV10's in the saddle.", "In RPBE the atoms' moments differ much from r²SCAN+rVV10's in the saddle.", "HSE06-D3(BJ)'s values, and any that build on them, are less sure for the path's end, where r²SCAN+rVV10's gap is under 0.3 eV, since exact exchange on so few k-points can open a false gap."], "states": {"about": "All of these are r²SCAN+rVV10's, unless a key names another method. An atom's number is its place in the cell, and a bonded neighbour is any atom within about 1.3 times the sum of the covalent radii, which at a saddle can be a mere contact. Energies count from the surface before the step, with any arriving gas far away. An imaginary wavenumber is from DFT's curvature along a direction that the optimiser's model gave, so its size is roughly a lower limit. Stiff vibrations are the harmonic ones above 1300 cm⁻¹, of the atoms around the reacting bonds alone. An atom's moment is that within its Voronoi cell. A slab's gap and edges are those of the whole thin slab at its k-points, surface states and underside included, so they aren't the material's own. Where a molecule has no bound empty level, its LUMO is a state of its box. The dipole is the whole cell's, and is positive where its positive end is on top. Bader's charges are from VASP's smooth valence density, in basins that critic2 found, and in tests lay up to 0.23 e from those of our DFT code (about 6% of Si's, and 10% of H's). ", "in_order": [{"state": "the surface before the step", "is": "a minimum", "stiff_vibrations_per_cm": [1353, 1387, 1396], "bonded_neighbours_Å": {"B2": "N28 1.44, N47 1.44, N27 1.44", "N33": "B8 1.44, B13 1.44, B7 1.44"}, "bader_charges_e": {"B2": 2.26, "N33": -2.26}, "gap_eV": {"r²SCAN+rVV10": 5.59, "HSE06-D3(BJ)": 6.08}, "band_edges_from_the_vacuum_eV": {"r²SCAN+rVV10": {"highest_filled": -6.42, "lowest_empty": -0.83}, "HSE06-D3(BJ)": {"highest_filled": -7.01, "lowest_empty": -0.93}}, "dipole_e_Å": 0.0}, {"state": "the arriving gas", "is": "a molecule of ClF₃", "lengths_Å": {"F53–Cl51": 1.61}, "bonded_neighbours_Å": {"Cl51": "F53 1.61, F52 1.72, F54 1.72", "F53": "Cl51 1.61"}, "bader_charges_e": {"Cl51": 1.3, "F53": -0.36}, "homo_lumo_gap_eV": {"r²SCAN+rVV10": 3.45, "HSE06-D3(BJ)": 5.15}}, {"state": "the adsorbed complex", "is": "a minimum off the path, the lowest that was found with the gas whole, which may lie at another site", "energy_eV": -0.42, "lengths_Å": {"F53–Cl51": 1.65, "Cl51–N26": 2.69, "Cl51–B5": 3.1}, "stiff_vibrations_per_cm": [1353, 1386, 1396], "bonded_neighbours_Å": {"B5": "N30 1.44, N50 1.44, N26 1.46", "N26": "B5 1.46, B6 1.46, B1 1.46", "Cl51": "F53 1.65, F54 1.74, F52 1.74", "F53": "Cl51 1.65"}, "bader_charges_e": {"B5": 2.26, "N26": -2.19, "Cl51": 1.2, "F53": -0.37, "sum over the atoms from the gas": -0.15}, "gap_eV": {"r²SCAN+rVV10": 2.2, "HSE06-D3(BJ)": 3.23}, "dipole_e_Å": -0.37}, {"state": "the path's start", "is": "a minimum", "energy_eV": -0.28, "lengths_Å": {"F53–Cl51": 1.62, "B2–F53": 3.01, "N33–Cl51": 3.5}}, {"state": "the saddle", "is": "a saddle", "energy_eV": 0.32, "lengths_Å": {"F53–Cl51": 2.1, "B2–F53": 1.76, "N33–Cl51": 3.63}, "imaginary_wavenumber_per_cm": 252, "stiff_vibrations_per_cm": [1327, 1371, 1388], "bonded_neighbours_Å": {"B2": "N28 1.46, N27 1.46, N47 1.50, F53 1.76", "N33": "B13 1.44, B7 1.45, B8 1.45", "Cl51": "F54 1.75, F52 1.75", "F53": "B2 1.76"}, "bader_charges_e": {"B2": 2.31, "N33": -2.26, "Cl51": 0.84, "F53": -0.52, "sum over the atoms from the gas": -0.65}, "moments_muB": {"cell": 0.0, "Cl51": 0.37, "N47": -0.32}, "gap_eV": {"r²SCAN+rVV10": 0.3, "HSE06-D3(BJ)": 0.97}, "dipole_e_Å": -0.52}, {"state": "the path's end", "is": "a minimum", "energy_eV": -0.1, "lengths_Å": {"F53–Cl51": 3.09, "B2–F53": 1.4, "N33–Cl51": 3.32}, "stiff_vibrations_per_cm": [1301, 1326], "bonded_neighbours_Å": {"B2": "F53 1.40, N47 1.53, N27 1.54, N28 1.54", "N33": "B8 1.44, B13 1.45, B7 1.45", "Cl51": "F54 1.77, F52 1.81", "F53": "B2 1.40"}, "bader_charges_e": {"B2": 2.35, "N33": -2.19, "Cl51": 0.56, "F53": -0.83, "sum over the atoms from the gas": -1.27}, "moments_muB": {"cell": 2.0, "N28": 0.39, "Cl51": 0.33, "N27": 0.31, "N47": 0.21}, "gap_eV": {"r²SCAN+rVV10": 0.17, "HSE06-D3(BJ)": 0.62}, "dipole_e_Å": -0.9}]}, "structures": {"about": "Positions in Å of the reacting groups and the atoms that hold them, with the vacuum along +z. The minima and saddles are r²SCAN+rVV10's. The slab is periodic in its plane, so two bonded atoms may be printed a cell apart.", "the path's start": "B2 -1.25 3.61 6.01; B7 1.25 3.61 6.01; B8 0.00 5.78 6.02; B13 2.50 5.78 6.03; N27 0.00 2.89 6.01; N28 -1.25 5.05 6.02; N33 1.25 5.05 6.01; N47 -2.50 2.89 6.03; Cl51 0.53 3.71 9.16; F52 0.83 2.02 9.12; F53 -1.04 3.37 9.01; F54 0.10 5.37 9.17", "the saddle": "B2 -1.24 3.60 6.24; B7 1.24 3.60 6.01; B8 -0.01 5.76 6.04; B13 2.49 5.76 6.03; N27 0.00 2.87 6.01; N28 -1.26 5.05 6.05; N33 1.24 5.04 6.03; N47 -2.53 2.87 6.04; Cl51 0.05 3.81 9.23; F52 0.46 2.11 9.12; F53 -1.56 3.34 7.95; F54 -0.47 5.47 9.18", "the path's end": "B2 -1.28 3.61 6.59; B7 1.25 3.60 5.95; B8 0.00 5.78 5.94; B13 2.49 5.78 5.85; N27 0.01 2.88 6.17; N28 -1.26 5.07 6.07; N33 1.24 5.05 5.88; N47 -2.51 2.89 6.05; Cl51 1.59 3.35 8.70; F52 2.20 1.66 8.45; F53 -1.40 3.67 7.98; F54 1.03 5.02 8.86"}, "notes_on_the_results": {"doubts": ["The total spin changes between the saddle and the path's end. The crossing between the spin states wasn't calculated, and may lie higher or slow the step."]}, "run_times": ["search for the step's paths with the learned potential PET-MAD and D3(BJ) (54 atoms): 822 s on 16 vCPUs (AMD EPYC).", "starts for a second search with the learned potential PET-MAD and D3(BJ) (54 atoms): 147 s on 8 vCPUs (AMD EPYC).", "searches for saddles and their ends with a learned potential, and not DFT (54 atoms): 53 s on one shared H100.", "single points on a second search's paths with the learned potential PET-MAD and D3(BJ) (54 atoms): 54 s on 4 vCPUs (AMD EPYC).", "r²SCAN+rVV10 relaxation in VASP, with the learned potential PET-MAD choosing the steps, 12 runs (50 to 54 atoms): 196 to 694 s each on 32 vCPUs (AMD EPYC, Intel Xeon).", "r²SCAN+rVV10 single point in VASP, after a rough start in RPBE, 18 runs (50 to 54 atoms): 139 to 1,504 s each on 32 vCPUs (AMD EPYC, Intel Xeon).", "r²SCAN+rVV10 relaxation of a molecule in VASP, with the learned potential PET-MAD choosing the steps (4 atoms): 225 s on 8 vCPUs (Intel Xeon).", "r²SCAN+rVV10 single point of a molecule in VASP, after a rough start in RPBE (4 atoms): 160 s on 8 vCPUs (AMD EPYC).", "r²SCAN+rVV10 search for saddles and their ends in VASP, with the learned potential PET-MAD choosing the steps, 2 runs (54 atoms): 6,723 to 10,688 s each on 32 vCPUs (AMD EPYC).", "rev-vdW-DF2 single point of a molecule in VASP, after a rough start in RPBE (4 atoms): 90 s on 8 vCPUs (AMD EPYC).", "RPBE single point of a molecule in VASP, after a rough start in RPBE (4 atoms): 54 s on 8 vCPUs (AMD EPYC).", "HSE06-D3(BJ) single point of a molecule in VASP, after a rough start in RPBE (4 atoms): 32 s on 8 vCPUs (AMD EPYC).", "rev-vdW-DF2 single point in VASP, after a rough start in RPBE, 4 runs (50 to 54 atoms): 74 to 1,072 s each on 16 vCPUs (AMD EPYC, Intel Xeon).", "RPBE single point in VASP, after a rough start in RPBE, 4 runs (50 to 54 atoms): 53 to 692 s each on 16 vCPUs (AMD EPYC, Intel Xeon).", "HSE06-D3(BJ) single point in VASP, after a rough start in RPBE, 4 runs (50 to 54 atoms): 101 to 836 s each on 32 vCPUs (AMD EPYC, Intel Xeon).", "r²SCAN+rVV10 force constants by finite differences in VASP, 4 runs (50 to 54 atoms): 1,522 to 4,520 s each on 32 vCPUs (AMD EPYC).", "r²SCAN+rVV10 force constants by finite differences in VASP (4 atoms): 661 s on 8 vCPUs (AMD EPYC)."]}